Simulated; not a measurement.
{"formula": "KHf2(PO4)3", "space_group": "R-3c", "property": "orbital make-up of the electronic states", "method": {"name": "r²SCAN, with Löwdin's projections of the states", "program": "our DFT code", "known_error": "In our tests on 61 crystals, our DFT code and VASP agreed within 0.05 eV on a centre and 1 point on a share nine times in ten, but another choice of orbitals often changes a share by 10 to 60% of itself, and typically moves a centre by 0.1 eV, or by 0.3 for an early metal's d and 0.7 for a metal's p."}, "notes": ["Our DFT code projects the states on free atoms' orbitals, made orthogonal by Löwdin's method, and our own script averages over energy, so counts and shares are approximate.", "A shell's centre is the mean energy of the middle 80% of its filled states, over all its element's atoms, and its marks are the means around their 10% and 90% points. Its count includes its share of the bonds, so a formally empty shell has one too.", "What a shell has below the lowest energy that is counted, as in the 2s bands of N, O and F, is left out, so its count can be short.", "Energies are from the valence-band top, and states are counted down to −12 eV, or −17 for K 3p. A shell may have gaps between its marks, so its centre is a mean and needn't be a level. Weight in a distant band can pull a mark far out, and the centre too.", "The shares of the highest filled and the lowest empty state are means over any states that are degenerate with them. Those within 0.3 eV can differ, since a flatter band nearby can outweigh that state.", "The rest of the states lies in shells that aren't named, such as most elements' outer s, or in no orbital, as between the atoms. Most metals' empty p shells aren't projected on, so their neighbours' counts and shares take in part of that weight.", "These states are calculated without spin–orbit coupling, which would split Hf 5d.", "The remaining notes are on the crystal's structure and ground state.", "The gap in r²SCAN is typically 20 to 30% too narrow, by our tests."], "structure": {"cell": {"a": 8.73, "c": 23.877}, "sites": [["K", "6b", 0, 0, 0], ["Hf", "12c", 0, 0, 0.1494], ["P", "18e", 0.287, 0, 0.25], ["O", "36f", 0.0258, 0.1982, 0.9041], ["O", "36f", 0.0431, 0.2103, 0.1987]], "relaxed_in": "r²SCAN", "starting_structure": "a calculated one from the Materials Cloud three-dimensional crystals database, as copied in the data set Massive Atomic Diversity"}, "values": {"filled_shells": {"K 3p": {"electrons_per_atom": 6.0, "centre_eV": -11.15, "lower_mark_eV": -11.2, "upper_mark_eV": -11.1}, "Hf 5d": {"electrons_per_atom": 1.7, "centre_eV": -4.0, "lower_mark_eV": -7.4, "upper_mark_eV": -1.3}, "P 3p": {"electrons_per_atom": 1.0, "centre_eV": -5.1, "lower_mark_eV": -6.2, "upper_mark_eV": -2.5}, "O 2p": {"electrons_per_atom": 5.0, "centre_eV": -2.74, "lower_mark_eV": -6.3, "upper_mark_eV": -0.5}}, "shares_within_0.3_eV_of_the_valence_band_top_percent": {"O 2p": 99, "the rest": 1}, "shares_within_0.3_eV_of_the_conduction_band_bottom_percent": {"Hf 5d": 75, "O 2p": 9, "P 3p": 7, "the rest": 9}, "shares_of_the_highest_filled_state_percent": {"O 2p": 99, "the rest": 1}, "shares_of_the_lowest_empty_state_percent": {"Hf 5d": 72, "P 3p": 8, "O 2p": 7, "the rest": 13}}, "ground_state": {"method": "r²SCAN", "program": "our DFT code", "energy_above_hull_meV_per_atom": 0, "magnetic_order": "none"}, "notes_on_the_results": {"notes": ["The highest energy at which K 3p holds most of the states is −11.13 eV, and the next band begins 0.65 eV above that."]}, "run_times": {"this_property": ["Our DFT code, r²SCAN single point with density of states (36 atoms, 4×4×4 k-mesh, 8×8×8 k-mesh for the density of states): 51 s on 16 vCPUs (AMD EPYC)."]}}